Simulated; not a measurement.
{"subject": "Diffusion of Sc along the coincidence interface of Cu(111) with Si-terminated 3C-SiC(111)", "series": ["Solutes and the host's own atoms diffusing along the coincidence interface of Cu(111) with Si-terminated 3C-SiC(111), in which the moving element changes", "Diffusion of Sc along interfaces of Cu (fcc), in which the liner or cap changes"], "method": "Plane-wave PAW r²SCAN, at a cutoff of 450 eV, with no spin–orbit coupling, zero-point energy, tunnelling or entropy. The periodic cell has 163 sites and one defect, 9.1 Å from its images. Its size is fixed, as are the atoms at its second interface, 14.4 Å away through the Cu and 10.3 Å on the other side. The perfect crystal's cell has 108 sites, and meshes that are about as dense. A learned potential proposed the defect's forms and the hops between them, some of several atoms at once, from 4.5 Å into the Cu, where heights are negative, to 1.0 Å beyond the interface. The guest wasn't tried on the sites of the SiC or inside that, where it may lie lower. An optimiser of ours then relaxed on r²SCAN's forces the forms that might be lowest, and the forms and saddles of the lowest routes, aiming at 0.03 eV/Å, on 6 k-points and with a Gaussian smearing of 0.25 eV. Those runs had no spin. It passed by those of the host's hops that the potential, corrected by the case's DFT results, put about 0.3 eV or more under their route's top. Hops in which atoms pass from site to site in a ring round the cell were left out. Each relaxed hop was traced from end to end, in steps that move no atom by more than about 1 Å, so a short one may have no points but its ends and its top. No frequencies were calculated. Each energy is a single point on 34 k-points, with a search for lower electronic states, extrapolated from a smearing of 0.15 eV. There the program solves a few k-points and interpolates to the rest, and the search's trials take a coarser mesh. The other methods are such single points on r²SCAN's deciding structures, on 34 k-points, scaled to their own volume of Cu: PBEsol (390 eV, lengths × 0.9964) and RPBE (390 eV, lengths × 1.0269). Lengths, charges and moments are r²SCAN's. A route is a chain of hops that carries Sc on without end, at least partly along the named direction, and its migration barrier is its highest point over that defect's lowest form. A guest and its vacancy or extra atom travel together, within about half the cell's width, so routes on which they part are left out. Each activation energy counts from the lowest state in its own cell, so where the interface binds the mover it can have a higher one than the crystal and still carry more. An activation energy adds the cost of forming that defect from the lowest state of Sc in the same cell, with the host's atoms taken from or given to the perfect crystal.", "known_errors": "In random cases without a gap, a second search, twice as hard and on another potential, changed the easiest direction's value by 0.03 eV on average (2% of the mean value), and by over 0.1 eV in 4 of 32, and the other direction's by 0.02 eV on average (1% of the mean value), and by over 0.1 eV in 3 of 32. In tests, mostly of metals' grain boundaries, a new search in a cell of about twice the area changed the easiest direction's value by 0.15 eV on average (8% of the mean value), and by over 0.1 eV in 7 of 12, and the other direction's by 0.13 eV on average (6% of the mean value), and by over 0.1 eV in 3 of 11. One ordered boundary or interface at 0 K isn't a real one, which is more disordered and has many routes.", "lab_check": "This sort missed its lab check, of activation energies along wires' interfaces. Differences between liners or caps were off by 0.39 eV, or 128% of their measured size. Real liners and caps are often amorphous, and ours are crystals.", "clean_interface": {"method": "r²SCAN", "surface_cells_of_wire_and_partner": [13, 9], "angle_between_their_shortest_lattice_vectors_deg": 13.9, "wire_strain_percent": 0, "partner_principal_strains_percent": [-1.4, -1.4], "wire_thickness_A": 14.4, "partner_thickness_A": 10.3, "wire_atoms_in_a_full_layer": 13, "wire_atoms_added_at_the_interface": 0, "wires_outer_layers": [{"atoms": 13, "spacing_from_the_partners_first_layer_A": 2.2}], "pairs_across_the_interface": {"Cu-C": {"shortest_A": 2.81}, "Cu-Si": {"shortest_A": 2.33, "within_2.92_A": {"pairs_per_nm2": 26.4, "mean_A": 2.55}}}, "work_of_separation_J_m2": 3.3, "work_of_parting_one_layer_within_the_wire_J_m2": 2.95, "found_by": "learned potentials' searches over translations and the number of the wire's atoms, with the lowest forms relaxed in r²SCAN. The orientation and termination were chosen, and the interface was kept sharp."}, "in_the_perfect_crystal": [{"defect": "Sc on a site", "searched": {"PET-MAD": {"starts": 5, "forms": 1}, "r²SCAN": {"forms": 1}}, "forms": [{"form": "A", "Sc": {"neighbours_A": {"Cu": [2.61, 2.61, 2.61, 2.61, 2.62, 2.62, 2.62, 2.62, 2.62, 2.62, 2.62, 2.62]}, "next_atom_beyond_those_A": 3.56, "Voronoi_volume_A3": 12.7, "from_the_nearest_Cu_site_A": 0.0, "Bader_charge_e": 1.51}, "over_the_lowest_form_eV": {"r²SCAN": 0.0}}], "lowest_form_over_the_lowest_state_of_Sc_here_eV": {"r²SCAN": 0.0, "PBEsol": 0.0, "RPBE": 0.0}}, {"defect": "Sc in place of Cu, with one Cu vacancy", "searched": {"PET-MAD": {"starts": 20, "forms": 6, "paths": 9}, "r²SCAN": {"forms": 2, "paths": 2}}, "forms": [{"form": "A", "Sc": {"neighbours_A": {"Cu": [2.54, 2.55, 2.55, 2.55, 2.62, 2.62, 2.74, 2.74, 2.74, 2.74, 2.85]}, "next_atom_beyond_those_A": 3.24, "Voronoi_volume_A3": 14.4, "from_the_nearest_Cu_site_A": 0.36, "Bader_charge_e": 1.55}, "emptiest_Cu_site_before_it_was_emptied": {"neighbours_A": {"Cu": [2.53, 2.53, 2.53, 2.53, 2.53, 2.53, 2.53, 2.53, 2.53, 2.53, 2.53, 2.53]}, "next_atom_beyond_those_A": 3.58, "Voronoi_volume_A3": 11.4}, "nearest_atom_to_that_site_now_A": 2.17, "Sc_to_that_A": 2.17, "over_the_lowest_form_eV": {"r²SCAN": 0.0}}, {"form": "B", "Sc": {"neighbours_A": {"Cu": [2.6, 2.61, 2.61, 2.61, 2.61, 2.62, 2.62, 2.62, 2.62, 2.62, 2.63, 2.63]}, "next_atom_beyond_those_A": 3.54, "Voronoi_volume_A3": 12.7, "from_the_nearest_Cu_site_A": 0.02, "Bader_charge_e": 1.51}, "emptiest_Cu_site_before_it_was_emptied": {"neighbours_A": {"Cu": [2.53, 2.53, 2.53, 2.53, 2.53, 2.53, 2.53, 2.53, 2.53, 2.53, 2.53, 2.53]}, "next_atom_beyond_those_A": 3.58, "Voronoi_volume_A3": 11.4}, "nearest_atom_to_that_site_now_A": 2.43, "Sc_to_that_A": 4.36, "over_the_lowest_form_eV": {"r²SCAN": 0.23}}], "lowest_form_over_the_lowest_state_of_Sc_here_eV": {"r²SCAN": 0.9, "PBEsol": 1.0, "RPBE": 0.81}, "main_hops": [{"hop": 1, "between_forms": ["A", "A"], "atoms_that_move_A": [["Sc", 1.8]], "Sc_at_the_top": {"neighbours_A": {"Cu": [2.46, 2.46, 2.46, 2.47, 2.8, 2.8, 2.8, 2.8]}, "next_atom_beyond_those_A": 3.28, "Voronoi_volume_A3": 15.5, "Bader_charge_e": 1.57}, "top_over_its_two_ends_eV": {"r²SCAN": [0.23, 0.23]}, "top_over_the_lowest_form_eV": {"r²SCAN": 0.23}}, {"hop": 2, "between_forms": ["A", "B"], "atoms_that_move_A": [["Cu", 2.41]], "Cu_at_the_top": {"neighbours_A": {"Cu": [2.33, 2.34, 2.34, 2.35]}, "next_atom_beyond_those_A": 2.7, "Voronoi_volume_A3": 14.4, "Bader_charge_e": 0.0}, "top_over_its_two_ends_eV": {"r²SCAN": [0.73, 0.5]}, "top_over_the_lowest_form_eV": {"r²SCAN": 0.73}}], "lowest_route_in_any_direction": {"hops_in_a_repeat": 7, "repeat_A": 2.53, "highest_hop": 2, "migration_barrier_eV": {"r²SCAN": 0.73, "PBEsol": 0.74, "RPBE": 0.61}}}, {"defect": "Sc as an interstitial, or on a site beside an interstitial Cu atom", "not_calculated": "The learned potential put this defect's forms, and any routes that it found, over 1 eV above another's."}], "at_the_interface": [{"defect": "Sc on a site", "searched": {"PET-MAD": {"starts": 26, "forms": 10}, "r²SCAN": {"forms": 1}}, "forms": [{"form": "A", "Sc": {"height_A": -0.95, "neighbours_A": {"Cu": [2.56, 2.57, 2.61, 2.63, 2.64, 2.7, 2.7, 2.7, 2.75], "C": [2.6], "Si": [2.72, 2.74, 2.85]}, "next_atom_beyond_those_A": 3.61, "Voronoi_volume_A3": 13.3, "from_the_nearest_Cu_site_A": 0.27, "Bader_charge_e": 1.52}, "over_the_lowest_form_eV": {"r²SCAN": 0.0}}], "lowest_form_over_the_lowest_state_of_Sc_here_eV": {"r²SCAN": 0.0, "PBEsol": 0.0, "RPBE": 0.0}}, {"defect": "Sc in place of Cu, with one Cu vacancy", "searched": {"PET-MAD": {"starts": 240, "forms": 203, "paths": 477}, "r²SCAN": {"forms": 26, "paths": 19, "further_tops_looked_at": 7}}, "forms": [{"form": "A", "Sc": {"height_A": -0.96, "neighbours_A": {"Cu": [2.52, 2.52, 2.64, 2.68, 2.71, 2.84, 2.84, 2.85], "C": [2.59], "Si": [2.74, 2.74, 2.82]}, "next_atom_beyond_those_A": 3.35, "Voronoi_volume_A3": 15.3, "from_the_nearest_Cu_site_A": 0.37, "Bader_charge_e": 1.55}, "emptiest_Cu_site_before_it_was_emptied": {"height_A": -1.07, "neighbours_A": {"Cu": [2.47, 2.51, 2.51, 2.54, 2.55, 2.56, 2.57, 2.57, 2.58], "Si": [2.6, 2.74]}, "next_atom_beyond_those_A": 3.11, "Voronoi_volume_A3": 12.4}, "nearest_atom_to_that_site_now_A": 2.23, "Sc_to_that_A": 2.23, "over_the_lowest_form_eV": {"r²SCAN": 0.0}}, {"form": "B", "Sc": {"height_A": -0.97, "neighbours_A": {"C": [2.58], "Cu": [2.63, 2.64, 2.71, 2.76, 2.76, 2.78, 2.85, 2.98, 2.99], "Si": [2.75, 2.78, 2.8]}, "next_atom_beyond_those_A": 3.59, "Voronoi_volume_A3": 15.1, "from_the_nearest_Cu_site_A": 1.27, "Bader_charge_e": 1.57}, "emptiest_Cu_site_before_it_was_emptied": {"height_A": -1.16, "neighbours_A": {"Si": [2.39], "Cu": [2.47, 2.49, 2.52, 2.52, 2.53, 2.54, 2.54, 2.55, 2.57]}, "next_atom_beyond_those_A": 3.22, "Voronoi_volume_A3": 12.3}, "nearest_atom_to_that_site_now_A": 1.39, "Sc_to_that_A": 1.39, "host_atoms_well_off_their_sites": 4, "over_the_lowest_form_eV": {"r²SCAN": 0.47}}, {"form": "C", "Sc": {"height_A": -0.99, "neighbours_A": {"Cu": [2.53, 2.55, 2.63, 2.67, 2.68, 2.74, 2.78, 2.78], "Si": [2.67, 2.83, 2.92], "C": [3.15]}, "next_atom_beyond_those_A": 3.19, "Voronoi_volume_A3": 15.3, "from_the_nearest_Cu_site_A": 0.26, "Bader_charge_e": 1.53}, "emptiest_Cu_site_before_it_was_emptied": {"height_A": -1.07, "neighbours_A": {"Cu": [2.47, 2.51, 2.51, 2.54, 2.55, 2.56, 2.57, 2.57, 2.58], "Si": [2.6, 2.74]}, "next_atom_beyond_those_A": 3.11, "Voronoi_volume_A3": 12.4}, "nearest_atom_to_that_site_now_A": 2.38, "Sc_to_that_A": 2.39, "over_the_lowest_form_eV": {"r²SCAN": 0.75}}, {"form": "D", "Sc": {"height_A": -0.98, "neighbours_A": {"Cu": [2.54, 2.56, 2.66, 2.67, 2.68, 2.69, 2.69, 2.71, 2.72], "Si": [2.68, 2.76, 3.06], "C": [2.98]}, "next_atom_beyond_those_A": 3.38, "Voronoi_volume_A3": 13.8, "from_the_nearest_Cu_site_A": 0.09, "Bader_charge_e": 1.51}, "emptiest_Cu_site_before_it_was_emptied": {"height_A": -1.14, "neighbours_A": {"Si": [2.38], "Cu": [2.47, 2.5, 2.52, 2.52, 2.53, 2.54, 2.54, 2.57, 2.58]}, "next_atom_beyond_those_A": 3.06, "Voronoi_volume_A3": 12.3}, "nearest_atom_to_that_site_now_A": 2.21, "Sc_to_that_A": 4.33, "over_the_lowest_form_eV": {"r²SCAN": 0.97}}], "lowest_form_over_the_lowest_state_of_Sc_here_eV": {"r²SCAN": 0.63, "PBEsol": 0.76, "RPBE": 0.62}, "main_hops": [{"hop": 1, "between_forms": ["one that isn't listed", "one that isn't listed"], "atoms_that_move_A": [["Cu", 2.46]], "Cu_at_the_top": {"height_A": -0.87, "neighbours_A": {"Cu": [2.3, 2.35, 2.46, 2.89, 2.9], "Si": [2.49, 2.61, 2.85], "C": [2.62]}, "next_atom_beyond_those_A": 3.09, "Voronoi_volume_A3": 15.0, "Bader_charge_e": 0.03}, "top_over_the_lowest_form_eV": {"r²SCAN": 1.13}}, {"hop": 2, "between_forms": ["one that isn't listed", "one that isn't listed"], "atoms_that_move_A": [["Cu", 1.9], ["Sc", 0.9]], "Sc_at_the_top": {"height_A": -0.99, "neighbours_A": {"Cu": [2.55, 2.55, 2.67, 2.78, 2.79, 2.82, 2.82, 2.83, 2.86], "Si": [2.67, 2.73], "C": [2.79]}, "next_atom_beyond_those_A": 3.3, "Voronoi_volume_A3": 14.9, "Bader_charge_e": 1.54}, "top_over_the_lowest_form_eV": {"r²SCAN": 1.13}}, {"hop": 3, "between_forms": ["D", "B"], "atoms_that_move_A": [["Cu", 2.14], ["Cu", 1.96], ["Cu", 1.89], ["Cu", 1.68], ["Sc", 1.28], ["Cu", 1.25], ["Cu", 1.12]], "Sc_at_the_top": {"height_A": -0.98, "neighbours_A": {"Cu": [2.51, 2.52, 2.56, 2.69, 2.71, 2.82, 2.9, 3.04, 3.06], "C": [2.63], "Si": [2.67, 2.75, 3.01]}, "next_atom_beyond_those_A": 3.31, "Voronoi_volume_A3": 14.5, "Bader_charge_e": 1.53}, "top_over_its_two_ends_eV": {"r²SCAN": [0.16, 0.67]}, "top_over_the_lowest_form_eV": {"r²SCAN": 1.14}}, {"hop": 4, "between_forms": ["D", "C"], "atoms_that_move_A": [["Cu", 2.18]], "Cu_at_the_top": {"height_A": -1.22, "neighbours_A": {"Si": [2.31], "Cu": [2.32, 2.33, 2.42, 2.6, 2.64]}, "next_atom_beyond_those_A": 3.07, "Voronoi_volume_A3": 15.2, "Bader_charge_e": -0.2}, "top_over_its_two_ends_eV": {"r²SCAN": [0.21, 0.43]}, "top_over_the_lowest_form_eV": {"r²SCAN": 1.18}}], "lowest_route_along_[-101]": {"highest_hop": 4, "migration_barrier_eV": {"r²SCAN": 1.18, "PBEsol": 1.25, "RPBE": 1.02}}, "lowest_route_along_[1-21]": {"highest_hop": 4, "migration_barrier_eV": {"r²SCAN": 1.18, "PBEsol": 1.25, "RPBE": 1.02}}}, {"defect": "Sc as an interstitial, or on a site beside an interstitial Cu atom", "not_calculated": "The learned potential put this defect's forms, and any routes that it found, over 1 eV above another's."}], "result": {"in the perfect crystal": {"carried_in_r²SCAN_by": "Sc in place of Cu, with one Cu vacancy", "activation_energy_eV": {"r²SCAN": 1.62, "PBEsol": 1.74, "RPBE": 1.42}}, "along [-101]": {"carried_in_r²SCAN_by": "Sc in place of Cu, with one Cu vacancy", "activation_energy_eV": {"r²SCAN": 1.81, "PBEsol": 2.02, "RPBE": 1.64}}, "along [1-21]": {"carried_in_r²SCAN_by": "Sc in place of Cu, with one Cu vacancy", "activation_energy_eV": {"r²SCAN": 1.81, "PBEsol": 2.02, "RPBE": 1.64}}, "segregation_energy_eV_negative_if_bound": {"r²SCAN": -0.84, "PBEsol": -0.78, "RPBE": -0.81}, "easiest_top_over_the_lowest_state_in_the_perfect_crystal_eV": {"r²SCAN": 0.97, "PBEsol": 1.24, "RPBE": 0.83}, "easiest_direction_less_the_perfect_crystal_eV": {"r²SCAN": 0.19, "PBEsol": 0.28, "RPBE": 0.23}, "agreement": "The methods agree on the sign. In r²SCAN, PBEsol and RPBE the activation energy is higher along the interface. They span 0.09 eV, or 32% of the largest.", "with_the_segregation_energy_counted": {"about": "That difference plus the segregation energy is the change in the activation energy of the flux of Sc, while it's dilute and in equilibrium with the perfect crystal. A strongly bound one soon fills its sites, and then gains less.", "easiest_direction_less_the_perfect_crystal_eV": {"r²SCAN": -0.65, "PBEsol": -0.5, "RPBE": -0.58}, "agreement": "The methods agree on the sign. In r²SCAN, PBEsol and RPBE that flux has a lower activation energy along the interface. They span 0.15 eV, or 23% of the largest."}, "log10_rates": {"about": "The common logarithm of (kT/h) exp(−E/kT), per second, with that activation energy as E. The prefactor is assumed, and entropies and correlation are left out, so it may be off by a few powers of ten.", "at_100_C": {"easiest direction": {"r²SCAN": -11.6, "PBEsol": -14.4, "RPBE": -9.3, "spread": 5.1}, "perfect crystal": {"r²SCAN": -9.0, "PBEsol": -10.6, "RPBE": -6.3, "spread": 4.3}}, "at_400_C": {"easiest direction": {"r²SCAN": -0.4, "PBEsol": -2.0, "RPBE": 0.9, "spread": 2.9}, "perfect crystal": {"r²SCAN": 1.0, "PBEsol": 0.1, "RPBE": 2.5, "spread": 2.4}}}}, "structures": {"of": "Sc in place of Cu, with one Cu vacancy, at the interface, relaxed in r²SCAN", "cell_A": [[8.8487, 2.1895, 0.0], [-6.3205, 6.5684, 0.0], [0.0, 0.0, 24.6907]], "interface_at_z_A": 12.35, "symbols": "Si Si Si Si Si Si Si Si Si C C C C C C C C C Cu Cu Cu Cu Cu Cu Cu Cu Cu Cu Cu Cu Cu Si Si Si Si Si Si Si Si Si C C C C C C C C C Si Si Si Si Si Si Si Si Si C C C C C C C C C Si Si Si Si Si Si Si Si Si C C C C C C C C C Cu Cu Cu Cu Cu Cu Cu Cu Cu Cu Cu Cu Cu Cu Cu Cu Cu Cu Cu Cu Cu Cu Cu Cu Cu Cu Cu Cu Cu Cu Cu Cu Cu Cu Cu Cu Cu Cu Cu Cu Cu Cu Cu Cu Cu Cu Cu Cu Cu Cu Cu Cu Cu Cu Cu Cu Cu Cu Cu Cu Cu Cu Cu Cu Cu Cu Cu Cu Cu Cu Cu Cu Cu Cu Cu Cu Sc", "lowest_form_A": [[-2.1, 2.19, 21.06], [-6.31, 6.56, 21.04], [0.85, 2.91, 21.06], [-4.21, 4.38, 21.06], [-3.35, 7.3, 21.06], [3.8, 3.65, 21.06], [-1.25, 5.11, 21.08], [5.92, 1.46, 21.06], [1.69, 5.83, 21.06], [-0.83, 3.4, 21.69], [1.28, 1.2, 21.67], [2.11, 4.13, 21.62], [-2.94, 5.59, 21.69], [4.23, 1.94, 21.62], [5.06, 4.87, 21.62], [0.01, 6.33, 21.69], [7.19, 2.69, 21.67], [2.94, 7.06, 21.67], [5.03, 4.46, 23.58], [3.69, 6.58, 23.55], [-6.31, 6.56, 23.5], [-1.25, 2.24, 23.5], [-2.57, 4.43, 23.49], [-3.74, 6.54, 23.5], [1.32, 2.08, 23.55], [-0.01, 4.31, 23.49], [-1.18, 6.58, 23.49], [3.9, 2.17, 23.58], [2.48, 4.3, 23.58], [1.23, 6.54, 23.5], [6.4, 2.28, 23.55], [2.88, 0.66, 13.45], [-1.26, 5.06, 13.42], [-0.37, 8.02, 13.44], [0.85, 2.91, 13.46], [1.68, 5.83, 13.44], [-6.34, 6.56, 13.46], [3.78, 3.72, 13.48], [-4.2, 4.37, 13.46], [6.74, 4.35, 13.47], [4.19, 1.94, 13.97], [-0.02, 6.31, 14.08], [7.17, 2.66, 14.15], [2.09, 4.14, 14.14], [2.95, 7.04, 14.11], [1.24, 1.2, 14.13], [5.07, 4.87, 14.14], [-2.94, 5.57, 14.13], [-0.84, 3.38, 14.13], [-2.94, 5.58, 16.01], [-0.84, 3.39, 16.02], [-0.0, 6.31, 15.99], [1.26, 1.2, 16.01], [2.1, 4.14, 16.02], [2.95, 7.04, 16.0], [4.21, 1.94, 15.95], [5.06, 4.86, 16.03], [7.17, 2.66, 16.02], [-1.68, 6.81, 16.61], [0.42, 4.62, 16.64], [1.26, 7.52, 16.63], [2.53, 2.42, 16.61], [3.37, 5.35, 16.64], [-4.63, 6.07, 16.63], [5.47, 3.14, 16.62], [-2.52, 3.88, 16.65], [-0.42, 1.69, 16.65], [-2.52, 3.89, 18.54], [-0.42, 1.7, 18.53], [0.42, 4.62, 18.54], [-4.63, 6.07, 18.52], [2.54, 2.42, 18.52], [3.37, 5.35, 18.54], [-1.68, 6.81, 18.52], [5.48, 3.15, 18.52], [1.27, 7.53, 18.52], [-1.26, 5.11, 19.17], [0.85, 2.91, 19.15], [1.69, 5.83, 19.16], [-3.37, 7.29, 19.15], [3.8, 3.64, 19.14], [-4.21, 4.38, 19.16], [-0.41, 8.02, 19.15], [-2.1, 2.18, 19.15], [-6.32, 6.56, 19.14], [6.33, 3.67, 0.9], [5.06, 5.88, 0.9], [-5.04, 5.86, 0.9], [0.0, 1.46, 0.9], [-1.27, 3.66, 0.88], [-2.5, 5.86, 0.87], [2.57, 1.47, 0.91], [1.26, 3.63, 0.9], [0.03, 5.82, 0.88], [5.11, 1.47, 0.9], [3.81, 3.66, 0.92], [2.54, 5.83, 0.91], [1.3, 8.02, 0.9], [7.61, 2.94, 2.97], [-2.5, 2.94, 2.96], [-3.76, 5.14, 2.96], [1.3, 0.75, 2.96], [0.02, 2.94, 2.95], [-1.24, 5.13, 2.95], [-2.48, 7.32, 2.96], [2.56, 2.94, 2.97], [1.29, 5.12, 2.97], [0.04, 7.31, 2.96], [5.09, 2.94, 2.97], [3.82, 5.13, 2.97], [2.56, 7.32, 2.97], [-2.49, 4.4, 5.01], [-3.74, 6.6, 5.02], [1.3, 2.22, 5.01], [0.04, 4.41, 5.04], [-1.21, 6.59, 5.03], [3.84, 2.22, 5.01], [2.57, 4.4, 5.03], [1.31, 6.59, 5.04], [6.37, 2.21, 5.03], [5.1, 4.41, 5.02], [3.84, 6.6, 5.02], [-6.28, 6.6, 5.02], [-1.22, 2.23, 5.02], [-1.22, 3.7, 7.1], [-2.47, 5.85, 7.06], [2.58, 1.5, 7.05], [1.32, 3.69, 7.09], [0.06, 5.88, 7.14], [5.12, 1.5, 7.09], [3.85, 3.68, 7.09], [2.59, 5.86, 7.1], [1.32, 8.06, 7.09], [6.38, 3.7, 7.07], [5.1, 5.87, 7.09], [-5.0, 5.88, 7.07], [0.05, 1.51, 7.07], [0.05, 2.99, 9.14], [-1.2, 5.19, 9.21], [-2.47, 7.3, 9.06], [2.62, 2.95, 9.16], [1.34, 5.14, 9.18], [0.04, 7.36, 9.22], [5.17, 2.98, 9.14], [3.86, 5.12, 9.18], [2.6, 7.33, 9.12], [7.66, 2.99, 9.12], [-2.47, 2.99, 9.17], [-3.73, 5.15, 9.14], [1.34, 0.8, 9.1], [1.27, 2.29, 11.19], [0.05, 4.49, 11.29], [2.62, 4.41, 11.34], [1.39, 6.6, 11.21], [6.59, 2.26, 11.29], [5.17, 4.47, 11.37], [3.92, 6.59, 11.2], [-6.2, 6.62, 11.13], [-1.22, 2.29, 11.22], [-2.4, 4.56, 11.28], [-3.78, 6.58, 11.17], [4.09, 1.98, 11.38]], "top_of_the_easiest_route_A": [[-2.1, 2.19, 21.06], [-6.31, 6.56, 21.04], [0.85, 2.91, 21.06], [-4.21, 4.38, 21.06], [-3.35, 7.3, 21.06], [3.8, 3.65, 21.06], [-1.25, 5.11, 21.08], [5.92, 1.46, 21.06], [1.69, 5.83, 21.06], [-0.83, 3.4, 21.69], [1.28, 1.2, 21.67], [2.11, 4.13, 21.62], [-2.94, 5.59, 21.69], [4.23, 1.94, 21.62], [5.06, 4.87, 21.62], [0.01, 6.33, 21.69], [7.19, 2.69, 21.67], [2.94, 7.06, 21.67], [5.03, 4.46, 23.58], [3.69, 6.58, 23.55], [-6.31, 6.56, 23.5], [-1.25, 2.24, 23.5], [-2.57, 4.43, 23.49], [-3.74, 6.54, 23.5], [1.32, 2.08, 23.55], [-0.01, 4.31, 23.49], [-1.18, 6.58, 23.49], [3.9, 2.17, 23.58], [2.48, 4.3, 23.58], [1.23, 6.54, 23.5], [6.4, 2.28, 23.55], [2.9, 0.73, 13.46], [-1.41, 5.06, 13.53], [-0.46, 7.97, 13.41], [0.83, 2.88, 13.5], [1.69, 5.82, 13.48], [-6.35, 6.54, 13.43], [3.78, 3.64, 13.48], [-4.23, 4.37, 13.46], [6.73, 4.34, 13.43], [4.19, 1.92, 14.11], [-0.04, 6.26, 14.07], [7.12, 2.63, 14.07], [2.09, 4.12, 14.14], [2.93, 7.04, 14.12], [1.22, 1.19, 14.13], [5.05, 4.86, 14.12], [-3.03, 5.6, 14.17], [-0.87, 3.38, 14.12], [-2.98, 5.59, 16.04], [-0.86, 3.38, 16.02], [-0.02, 6.28, 16.0], [1.24, 1.2, 16.02], [2.1, 4.12, 16.03], [2.94, 7.04, 16.01], [4.2, 1.93, 16.01], [5.05, 4.85, 16.01], [7.14, 2.65, 15.98], [-1.7, 6.79, 16.64], [0.41, 4.6, 16.64], [1.24, 7.52, 16.61], [2.51, 2.41, 16.64], [3.36, 5.34, 16.64], [-4.66, 6.07, 16.66], [5.47, 3.14, 16.63], [-2.54, 3.88, 16.64], [-0.45, 1.68, 16.63], [-2.54, 3.88, 18.54], [-0.43, 1.69, 18.52], [0.42, 4.61, 18.54], [-4.64, 6.07, 18.54], [2.52, 2.42, 18.53], [3.37, 5.34, 18.54], [-1.68, 6.8, 18.54], [5.48, 3.15, 18.53], [1.25, 7.53, 18.52], [-1.27, 5.1, 19.17], [0.84, 2.9, 19.15], [1.68, 5.83, 19.15], [-3.37, 7.28, 19.15], [3.79, 3.64, 19.15], [-4.22, 4.37, 19.16], [-0.42, 8.02, 19.15], [-2.11, 2.18, 19.15], [-6.33, 6.56, 19.14], [6.35, 3.68, 0.91], [5.08, 5.88, 0.9], [-5.01, 5.87, 0.9], [0.02, 1.47, 0.89], [-1.25, 3.67, 0.87], [-2.47, 5.87, 0.87], [2.59, 1.48, 0.9], [1.28, 3.64, 0.9], [0.05, 5.83, 0.87], [5.13, 1.47, 0.9], [3.83, 3.66, 0.92], [2.56, 5.83, 0.9], [1.32, 8.03, 0.89], [7.65, 2.95, 2.96], [-2.46, 2.96, 2.96], [-3.71, 5.16, 2.94], [1.34, 0.77, 2.94], [0.06, 2.94, 2.95], [-1.19, 5.14, 2.94], [-2.44, 7.34, 2.95], [2.6, 2.95, 2.97], [1.34, 5.13, 2.95], [0.09, 7.32, 2.95], [5.13, 2.95, 2.97], [3.87, 5.14, 2.97], [2.61, 7.33, 2.95], [-2.42, 4.43, 5.01], [-3.68, 6.63, 4.99], [1.37, 2.24, 5.01], [0.1, 4.41, 5.0], [-1.15, 6.62, 5.01], [3.91, 2.24, 5.03], [2.64, 4.42, 5.02], [1.38, 6.61, 5.0], [6.43, 2.24, 5.02], [5.16, 4.43, 5.03], [3.91, 6.62, 5.0], [-6.21, 6.62, 4.99], [-1.17, 2.23, 5.02], [-1.14, 3.71, 7.07], [-2.39, 5.93, 7.04], [2.68, 1.54, 7.07], [1.4, 3.7, 7.08], [0.15, 5.88, 7.03], [5.21, 1.53, 7.09], [3.94, 3.71, 7.11], [2.69, 5.89, 7.05], [1.44, 8.09, 7.02], [6.44, 3.71, 7.11], [5.2, 5.91, 7.08], [-4.9, 5.92, 7.04], [0.13, 1.52, 7.05], [0.12, 3.0, 9.13], [-1.14, 5.22, 9.09], [-2.3, 7.42, 9.16], [2.68, 3.01, 9.17], [1.47, 5.18, 9.11], [0.26, 7.32, 9.02], [5.25, 2.97, 9.25], [3.99, 5.18, 9.15], [2.75, 7.38, 9.08], [7.75, 2.97, 9.11], [-2.38, 3.02, 9.18], [-3.6, 5.24, 9.12], [1.45, 0.84, 9.1], [1.32, 2.37, 11.22], [-0.62, 7.73, 11.12], [3.76, 2.42, 11.36], [2.76, 4.6, 11.28], [1.61, 6.79, 11.2], [5.23, 4.43, 11.36], [4.04, 6.75, 11.16], [-6.1, 6.72, 11.11], [-1.2, 2.18, 11.19], [-2.44, 4.49, 11.31], [-3.53, 6.76, 11.17], [0.08, 4.74, 11.35]]}, "run_times": ["search for forms and paths on the learned potential PET-MAD, 15 runs (107 to 163 atoms): 2 to 2,975 s each on 8 vCPUs (AMD EPYC, Intel Xeon).", "search for forms and paths on the learned potential PET-MAD, 2 runs (162 to 164 atoms): 2,616 to 6,565 s each on 16 vCPUs (Intel Xeon).", "force constants on the learned potential PET-MAD, from which DFT's optimiser starts, 12 runs (162 to 163 atoms): 51 to 357 s each on 8 vCPUs (AMD EPYC, Intel Xeon).", "r²SCAN relaxations of forms, paths and saddles in the DFT code, 15 runs (162 to 163 atoms): 12 to 85 s each on one H100.", "r²SCAN single point, with a search for lower electronic states, in the DFT code, 14 runs (107 to 163 atoms): 34 to 58 s each on one H100.", "PBEsol stresses of the perfect crystal, for its lattice, in the DFT code (1 atoms): 4 s on 16 vCPUs (AMD EPYC).", "PBEsol single point, with a search for lower electronic states, in the DFT code, 4 runs (162 to 163 atoms): 24 to 32 s each on one H100.", "RPBE stresses of the perfect crystal, for its lattice, in the DFT code (1 atoms): 5 s on 16 vCPUs (AMD EPYC).", "RPBE single point, with a search for lower electronic states, in the DFT code, 4 runs (162 to 163 atoms): 25 to 29 s each on one H100.", "r²SCAN single point, with a search for lower electronic states, in the DFT code (163 atoms): 45 s on one H200.", "PBEsol single point, with a search for lower electronic states, in the DFT code (163 atoms): 28 s on one H200.", "RPBE single point, with a search for lower electronic states, in the DFT code (163 atoms): 33 s on one H200.", "r²SCAN relaxations of forms, paths and saddles in the DFT code, 5 runs (107 to 108 atoms): 227 to 389 s each on 8 vCPUs (AMD EPYC 9755).", "PBEsol single point, with a search for lower electronic states, in the DFT code, 4 runs (107 to 108 atoms): 364 to 622 s each on 8 vCPUs (AMD EPYC, AMD EPYC 9755).", "RPBE single point, with a search for lower electronic states, in the DFT code, 4 runs (107 to 108 atoms): 389 to 783 s each on 8 vCPUs (AMD EPYC, AMD EPYC 9755).", "r²SCAN single point, with a search for lower electronic states, in the DFT code (108 atoms): 371 s on 16 vCPUs (AMD EPYC)."]}